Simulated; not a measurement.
{"formula": "Nd2Ni2In", "space_group": "P4/mbm", "property": "electric field gradients and quadrupole couplings", "method": {"name": "r²SCAN", "program": "our DFT code", "known_error": "In our tests on 74 crystals, 83 quadrupole couplings of various elements lay typically 10% from the measured ones, and within 25% four times in five, though small ones can be far off."}, "notes": ["The gradients are for atoms at rest. Vzz is the tensor's principal value of largest size. A coupling is the size of eQVzz/h, for the isotope's tabulated quadrupole moment Q (Stone, IAEA, INDC(NDS)-0833, 2021).", "Spin–orbit coupling is left out, which can move the gradients at and beside In. In our tests it moved some heavy elements' by next to nothing, and Bi's in Bi₂Se₃ by over half.", "The gradient at Ni is less sure than the known error says. In our repeats of gradients over 0.3 × 10²¹ V/m² that passed our other checks, our DFT code's and VASP's sizes differed by over a quarter at 17 of 48 sites of Ni and 12 of 44 of Ir, against 4% of all others.", "In our tests on five metals of lanthanides with 4f in the core, each relaxed in both codes, our DFT code's and VASP's gradients at atoms other than the lanthanide and Pt differed by up to a quarter, and small ones and their asymmetries by more.", "Any hyperfine field from the 4f moments of Nd is left out.", "The remaining notes are on the crystal's structure and ground state.", "A real form can lie above another if it is made at high pressure or temperature. DFT can also misrank two forms, as r²SCAN puts rutile above anatase, and hcp Co above bcc.", "Nd is calculated as trivalent, with its 4f electrons held in the core, so their moment and levels are left out. Its PAW file is pslibrary's, regenerated with an added f projector that was set by agreement with VASP."], "caution": "Some of these results are doubtful; see the notes after them.", "values": {"sites": {"Nd": {"Vzz_1e21_V_per_m2": null}, "Ni": {"Vzz_1e21_V_per_m2": 5.92, "asymmetry": 0.06, "isotope": "61Ni", "quadrupole_coupling_size_MHz": 23.2, "highest_NQR_line_MHz": 11.6}, "In": {"Vzz_1e21_V_per_m2": 6.78, "asymmetry": 0.0, "Vzz_axis": "along c", "isotope": "115In", "quadrupole_coupling_size_MHz": 126, "highest_NQR_line_MHz": 21.1}}}, "structure": {"cell": {"a": 7.509, "c": 3.814}, "sites": [["Nd", "4g", 0.1784, 0.6784, 0], ["Ni", "4h", 0.3844, 0.8844, 0.5], ["In", "2b", 0, 0, 0.5]], "relaxed_in": "r²SCAN", "starting_structure": "a calculated one from the Materials Project"}, "ground_state": {"method": "r²SCAN", "program": "our DFT code", "energy_above_hull_meV_per_atom": 25, "magnetic_order_without_4f_moments": "none"}, "notes_on_the_results": {"notes": ["In 10²¹ V/m², Vzz comes out as −3.11 (asymmetry 0.93) at Nd. That isn't given as a value, since the 4f electrons are frozen as a round shell, which leaves out their own gradient.", "By Löwdin's projections, In's p orbital along the axis of Vzz holds 0.71 electrons, and the two across it 0.85 each on average. These counts move charge from anions to cations, so they compare only between sites with like neighbours, and to about 0.03 electron. In our tests an imbalance of under 0.2 electron followed the gradient poorly.", "At Ni, a coarser mesh of k-points may change the gradient by up to a quarter, or by 0.04 × 10²¹ V/m² where it is small.", "Where the asymmetry is near 1, Vzz's sign and axis say little.", "The remaining notes are on the crystal's structure and ground state.", "The crystal lies 25 meV per atom above another structure of this formula, one built by analogy with a form of Sm₂Ni₂In, in space group Cmmm."]}, "run_times": {"this_property": ["Our DFT code, r²SCAN single point with electric field gradients, 2 runs (10 atoms): 13 s (882 k-points) and 20 s (1,792 k-points) on 16 vCPUs (AMD EPYC).", "Our DFT code, r²SCAN single point (10 atoms, 400 k-points): 26 s on 4 vCPUs (AMD EPYC).", "Together these used 11 vCPU-minutes."]}}